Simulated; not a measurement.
{"formula": "MgZnS2", "space_group": "Cm", "property": "elastic stiffness", "method": {"name": "r²SCAN, from the stresses under strains of about 1% with the atoms relaxed, at 0 K", "program": "dft", "known_error": "In our tests of r²SCAN on semiconductors and insulators without moments, the bulk modulus was typically 6% from the measured one (167 crystals), and the shear modulus 4%, mostly too high (57)."}, "notes": ["The constants are the independent ones, in Voigt's notation, with x along a and y in the plane of a and b.", "The first three moduli are a polycrystal's, as Hill's means of Reuss's and Voigt's bounds, and they give the sound speeds and the Debye temperature. The hydrostatic bulk modulus is a single crystal's, in the limit of zero pressure. The minimum conductivity is Cahill's estimate of what vibrations alone would carry in the same solid fully disordered, at high temperature, and isn't the crystal's.", "An elastically stable crystal can still have unstable vibrations.", "The remaining notes are on the crystal's structure and ground state.", "The gap in r²SCAN is typically 20 to 30% too narrow, by our tests."], "structure": {"cell": {"a": 12.955, "b": 3.899, "c": 6.781, "beta": 99.9}, "sites": [["Mg", "2a", 0, 0, 0], ["Mg", "2a", 0.2462, 0, 0.7398], ["Zn", "2a", 0.4947, 0, 0.4924], ["Zn", "2a", 0.7485, 0, 0.249], ["S", "2a", 0.1913, 0, 0.0678], ["S", "2a", 0.4372, 0, 0.8008], ["S", "2a", 0.6784, 0, 0.5451], ["S", "2a", 0.9322, 0, 0.3161]], "relaxed_in": "r²SCAN", "starting_structure": "a calculated one from the Alexandria database"}, "values": {"bulk_modulus_GPa": 68.3, "shear_modulus_GPa": 26.6, "young_modulus_GPa": 70.7, "poisson_ratio": 0.33, "elastically_stable": true, "elastic_constants_GPa": {"C11": 119, "C12": 37.6, "C13": 49.3, "C22": 113, "C23": 52.4, "C33": 104, "C44": 32.5, "C55": 28.7, "C66": 19.3, "C15": 3.7, "C25": 9.1, "C35": -12.3, "C46": 8.9}, "density_g_per_cm3": 3.03, "hydrostatic_bulk_modulus_GPa": 68.3, "bulk_modulus_bounds_GPa": [68.3, 68.3], "shear_modulus_bounds_GPa": [24.1, 29.2], "universal_anisotropy_index": 1.1, "bulk_over_shear_modulus": 2.56, "young_moduli_along_x_y_z_GPa": [91.2, 77.6, 60.1], "linear_compressibilities_along_x_y_z_per_TPa": [4.86, 5.03, 4.76], "longitudinal_sound_speed_km_per_s": 5.86, "transverse_sound_speed_km_per_s": 2.97, "mean_sound_speed_km_per_s": 3.33, "debye_temperature_K": 358, "minimum_lattice_thermal_conductivity_W_per_m_K": 0.86}, "ground_state": {"method": "r²SCAN", "program": "dft", "energy_above_hull_meV_per_atom": 28, "magnetic_order": "none"}, "run_times": {"this_property": ["r²SCAN relaxation in a fixed cell for the elastic constants, 9 runs (8 atoms, 120 k-points): from 7 s (1 step) to 17 s (4 steps) on 16 vCPUs (AMD EPYC), summing to 1.9 min."]}}